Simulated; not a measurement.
{"material": "amorphous Si₁₆Sb₁₀Te₅₇Se₁₇", "family": "selector and phase-change alloys", "design": {"base": "Te", "second": "Se", "second_percent": 17, "third": "Si", "third_percent": 16, "fourth": "Sb", "fourth_percent": 10}, "nominal_atomic_percent": {"Sb": 10.0, "Se": 17.0, "Si": 16.0, "Te": 57.0}, "method": "One cell of this glass, which learned potentials quenched from the melt and DFT then relaxed. One cell's values scatter about the glass's. The melts were cooled under a load, which was chosen to bring six trial glasses near their measured densities. So fast a quench leaves more disorder than a real glass has, and the composition may really crystallise or unmix. VASP then calculated the cells in r²SCAN+rVV10 at one k-point, without spin. A cell counts as relaxed if no force is over 0.15 eV/Å. A learned potential proposes how the ions follow a strain or a field, and directions in which it slides are pinned. That can leave one cell's modulus a fifth too high. The moduli are Voigt's averages, an upper bound. Neighbours are counted within 0.4 Å of the sum of their covalent radii but not across four-membered rings, and their means are over the atoms. The mean bond length averages each kind of bond's median. The formation energy is from the elements' crystals and molecules, whose runs had their own cutoff and k-meshes, with no correction. The electrons' responses are plain r²SCAN's. The spectrum is of independent electrons on a finer mesh, with the empty bands raised by HSE06's shift. Tauc's line is fitted where α is 100,000 to 400,000 per cm. The index is at 1550 nm, from that spectrum alone. The index leaves out the defects' absorption, below the Tauc gap or under 0.25 eV in r²SCAN. A nearly gapless cell's index can be a fifth from the others'.", "check_against_measurements": {"summary": "Against measurements on chalcogenide films and glasses, this method's mean error, and its root-mean-square error in a change, were: density 3% low and 4% (32 cases, and 1 with no value); Young's modulus 14% low and 20% (32 cases); index 7% high and 11% (18 cases); dielectric constant κ 4% high and 24% (8 cases, and 2 with no value); Tauc gap 22% low and 29% (27 cases). Over amorphous materials of all sorts, they were 1% high and 2% for 50 bond lengths, and 1% high and 13% for 53 coordination numbers. Between like materials the Tauc gap did no better than predicting no change. There were too few cases to judge dielectric constant κ. No formation energy or thermal conductivity was compared.", "properties": {"density": {"bar": "met", "least_change_taken_as_resolved": "10%"}, "Young's modulus": {"bar": "missed, with an error in a change of 20%, against a bar of 13% and 44% for predicting no change", "least_change_taken_as_resolved": "22%"}, "refractive index": {"bar": "missed, with an error in a change of 11%, against a bar of 3.5% and 22% for predicting no change", "least_change_taken_as_resolved": "13%"}, "mean bond length": {"bar": "missed, with an error in a change of 2.7% among films, against a bar of 2% and 22% for predicting no change", "least_change_taken_as_resolved": "4%"}, "mean coordination number": {"bar": "missed, with an error in a change of 13% (15% among films), against a bar of 10% and 69% for predicting no change", "least_change_taken_as_resolved": "17%"}}, "failed": {"Tauc gap, between like materials": "an error in a change of 29%, against a bar of 9% and 24% for predicting no change"}}, "atoms_in_the_cell": {"Sb": 10, "Se": 17, "Si": 16, "Te": 57}, "density_g_per_cm3": 4.946, "youngs_modulus_gpa": 17.266, "mean_coordination": 2.48, "mean_bond_length_angstrom": 2.624, "formation_energy_ev_per_atom": -0.068, "bulk_modulus_gpa": 14.832, "shear_modulus_gpa": 6.61, "failures": [], "structure_from_the_learned_potential": {"cubic_cell_side_angstrom": 15.001, "positions_angstrom": {"Sb": [[9.639, 4.514, 14.736], [9.228, 11.881, 8.949], [14.549, 2.872, 9.377], [7.548, 14.901, 0.964], [9.823, 11.609, 4.819], [14.19, 7.652, 10.506], [7.884, 12.499, 12.683], [12.38, 14.853, 6.815], [6.732, 2.091, 8.709], [4.587, 13.782, 9.887]], "Se": [[3.172, 4.551, 5.604], [1.173, 7.647, 5.242], [13.753, 8.7, 7.878], [4.561, 8.367, 10.6], [2.165, 10.055, 7.991], [3.782, 1.489, 3.715], [5.204, 1.179, 12.82], [4.819, 7.783, 6.856], [1.889, 6.635, 8.752], [7.982, 7.946, 8.537], [4.998, 4.711, 12.482], [0.343, 3.978, 3.896], [12.024, 14.53, 4.245], [12.037, 3.127, 4.537], [5.512, 0.549, 6.855], [9.688, 5.217, 2.257], [12.773, 6.664, 3.683]], "Si": [[7.98, 5.852, 7.563], [6.492, 3.077, 13.055], [4.297, 3.727, 3.765], [11.273, 6.816, 1.993], [3.458, 8.293, 8.625], [3.327, 6.824, 5.355], [14.062, 3.284, 5.673], [0.863, 8.233, 7.422], [5.595, 10.43, 10.545], [5.836, 1.257, 4.725], [3.36, 6.763, 1.524], [8.493, 8.715, 6.413], [13.655, 13.096, 3.582], [1.504, 7.918, 14.257], [13.27, 4.464, 3.148], [3.784, 2.826, 12.027]], "Te": [[0.496, 10.116, 11.111], [0.902, 14.201, 3.255], [2.079, 13.529, 14.306], [13.163, 4.179, 11.604], [3.203, 2.516, 9.632], [4.063, 7.933, 14.41], [10.85, 0.89, 13.408], [8.454, 2.962, 11.461], [5.584, 11.609, 8.315], [0.029, 1.191, 6.691], [3.541, 4.254, 1.425], [0.334, 10.118, 13.856], [12.933, 12.427, 1.258], [12.451, 6.503, 14.773], [8.271, 6.762, 13.733], [0.825, 6.216, 12.586], [9.442, 5.661, 11.334], [2.229, 13.443, 5.485], [1.362, 0.48, 10.963], [13.532, 0.655, 14.213], [1.823, 1.067, 0.331], [13.339, 3.999, 0.662], [7.18, 3.188, 0.464], [10.413, 9.175, 2.034], [9.369, 13.648, 6.77], [14.445, 13.733, 12.483], [5.868, 4.721, 8.3], [11.826, 12.3, 10.092], [13.834, 4.932, 7.53], [10.752, 9.726, 6.698], [7.713, 8.037, 1.522], [7.29, 14.438, 3.727], [8.146, 14.111, 10.398], [10.872, 12.34, 12.825], [7.247, 10.455, 5.09], [3.341, 10.966, 4.657], [1.875, 13.412, 9.172], [10.295, 0.475, 1.15], [11.348, 8.35, 10.924], [8.698, 12.186, 1.125], [6.502, 10.467, 0.814], [13.396, 9.835, 2.1], [2.667, 10.938, 2.073], [4.763, 7.564, 3.44], [4.564, 12.069, 12.17], [8.255, 6.569, 5.161], [9.115, 2.258, 7.125], [13.614, 12.451, 7.502], [13.724, 10.984, 4.937], [11.023, 9.499, 13.382], [11.998, 1.999, 10.273], [10.071, 4.582, 8.204], [4.216, 13.035, 1.143], [1.536, 2.869, 13.256], [6.762, 3.551, 4.297], [7.845, 9.909, 11.564], [0.933, 7.391, 1.66]]}}, "structure_relaxed_by_dft": {"cubic_cell_side_angstrom": 15.113, "positions_angstrom": {"Sb": [[9.542, 4.541, 14.729], [9.476, 12.075, 8.814], [14.604, 2.99, 9.404], [7.256, 14.849, 1.051], [10.051, 11.644, 4.67], [14.029, 7.601, 10.354], [8.144, 12.738, 12.686], [12.546, 0.048, 6.588], [6.706, 2.318, 9.177], [4.625, 13.982, 10.044]], "Se": [[3.085, 4.682, 5.863], [1.231, 7.848, 5.314], [13.995, 8.963, 8.036], [4.782, 8.497, 10.624], [2.332, 10.248, 8.099], [3.698, 1.461, 4.506], [4.971, 1.373, 13.058], [4.913, 7.943, 6.864], [2.007, 6.813, 8.79], [8.1, 8.153, 8.494], [5.105, 4.831, 12.434], [0.206, 4.144, 3.89], [12.373, 14.778, 3.987], [12.039, 3.291, 4.779], [6.11, 0.423, 7.2], [9.594, 5.498, 2.086], [12.776, 6.729, 3.494]], "Si": [[8.04, 5.989, 7.697], [6.44, 3.147, 13.222], [4.27, 3.66, 4.167], [11.349, 6.897, 1.742], [3.608, 8.454, 8.684], [3.357, 6.926, 5.476], [14.139, 3.483, 5.747], [1.01, 8.446, 7.505], [5.729, 10.602, 10.614], [5.906, 1.213, 5.088], [3.344, 6.403, 1.643], [8.646, 8.749, 6.326], [13.965, 13.255, 3.41], [1.714, 7.586, 14.255], [13.189, 4.464, 3.152], [3.653, 3.084, 12.213]], "Te": [[0.204, 9.973, 11.245], [1.17, 14.263, 3.573], [2.307, 13.691, 14.347], [13.294, 4.164, 11.737], [3.089, 2.684, 9.807], [4.214, 7.591, 14.715], [10.586, 0.16, 13.521], [8.556, 3.003, 11.838], [5.61, 11.846, 8.419], [0.078, 1.392, 6.666], [3.49, 3.885, 1.777], [0.52, 9.782, 13.947], [13.483, 12.635, 0.977], [12.443, 6.466, 14.599], [8.078, 6.783, 13.576], [1.241, 6.029, 12.325], [9.735, 5.877, 11.24], [2.031, 13.032, 5.818], [1.203, 0.701, 11.172], [13.825, 0.45, 14.638], [1.412, 0.916, 0.438], [12.941, 3.746, 0.774], [7.094, 3.332, 0.532], [10.654, 9.364, 1.714], [9.644, 13.755, 6.558], [14.532, 13.86, 12.569], [5.93, 4.93, 8.547], [12.113, 12.6, 9.84], [14.018, 5.156, 7.598], [10.964, 9.671, 6.454], [7.76, 8.133, 1.038], [7.167, 14.502, 3.861], [8.365, 14.255, 10.291], [11.008, 12.489, 13.051], [7.443, 10.505, 4.991], [3.543, 10.922, 4.632], [1.827, 13.67, 9.549], [10.072, 0.224, 1.109], [11.283, 8.437, 10.864], [8.408, 12.234, 1.08], [6.267, 10.436, 0.608], [13.523, 9.936, 2.022], [2.6, 10.95, 2.159], [4.769, 7.398, 3.452], [4.669, 12.18, 12.263], [8.371, 6.509, 5.242], [9.039, 2.346, 7.566], [13.715, 12.757, 7.479], [13.748, 11.059, 4.671], [11.352, 9.155, 13.575], [11.969, 2.253, 10.22], [10.174, 4.732, 8.439], [4.178, 13.07, 1.167], [1.568, 3.5, 13.672], [6.765, 3.517, 4.556], [8.01, 10.131, 11.596], [0.88, 6.928, 1.428]]}}, "run_times": ["melt and quench on a learned NEP in LAMMPS, and an anneal on PET-MAD-S 1.6, 6 runs (100 atoms): 1,030 to 1,109 s each on 4 vCPUs (AMD EPYC).", "r²SCAN+rVV10 relaxation in VASP, 6 runs (100 atoms): 991 to 1,786 s each on 16 vCPUs (AMD EPYC, Intel Xeon).", "r²SCAN response to a field in VASP, with no result, 2 runs: 128 to 6,574 s each on 16 vCPUs (AMD EPYC, Intel Xeon).", "r²SCAN+rVV10 elastic constants in VASP, 6 runs (100 atoms): 995 to 2,344 s each on 16 vCPUs (AMD EPYC, Intel Xeon).", "HSE06 levels in VASP, 4 runs (100 atoms): 193 to 263 s each on 16 vCPUs (AMD EPYC, Intel Xeon).", "r²SCAN optical spectrum in VASP, 4 runs (100 atoms): 819 to 1,725 s each on 16 vCPUs (AMD EPYC).", "r²SCAN response to a field in VASP, 2 runs (100 atoms): 4,127 to 8,088 s each on 16 vCPUs (AMD EPYC, Intel Xeon).", "r²SCAN+rVV10 force constants in VASP (100 atoms): 545 s on 16 vCPUs (Intel Xeon)."]}